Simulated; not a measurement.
{"formula": "SnPO4", "space_group": "P2_1/c", "property": "relaxed structure and formation energy", "method": {"name": "r²SCAN", "program": "dft", "known_error": "On oxides and halides in our tests, it missed measured formation enthalpies by 0.07 eV per atom and volumes by 1% on average. Its competing phases and elements may have used any of our builds. Put on one zero, their energies agreed within 0.13 meV per atom in nine of ten, but about one magnetic run in fifty ended in another state."}, "notes": ["A learned potential took the relaxation's first steps, and DFT finished it. No distortion of lower symmetry was looked for, except any that an order of spins or orbitals brings, so the crystal may be unstable against one.", "The values with spin–orbit coupling rest on a further run, with no atom moved. All the others leave it out.", "The hull is built from a list of measured and predicted phases of these elements, in the same method. Most of those were relaxed by a learned potential and then loosely by DFT, which in a few left the potential's cell as it was.", "A label such as Sn1 counts that element's sites, in the structure's order.", "The formation energy is relative to grey Sn, black P (measured enthalpies usually start from red P or else from white P, which lies higher) and O₂ molecules.", "The gap in r²SCAN is typically 20 to 30% too narrow, by our tests."], "values": {"formation_energy_eV_per_atom": -2.134, "energy_above_hull_meV_per_atom": 0, "cohesive_energy_eV_per_atom": 5.14, "band_gap_eV": 4.02, "gap_is_direct": false, "least_direct_gap_eV": 4.12, "density_g_per_cm3": 4.4, "volume_Å3_per_atom": 13.43, "magnetic_order": "none", "formation_energy_with_spin_orbit_eV_per_atom": -2.129, "band_gap_with_spin_orbit_eV": 4.0, "least_direct_gap_with_spin_orbit_eV": 4.1, "dimensions_of_bonding": 3, "is_polar": false, "nearest_neighbours_Å": {"P–O": 1.52, "Sn–O": 2.01}, "neighbours": {"Sn1": "5 O (3 at 2.10 to 2.45 and 2 at 2.81 to 2.82 Å) [1 more O at 3.16 Å]", "Sn2": "6 O (1 at 2.01, 1 at 2.04 and 4 at 2.05 Å) [SnO₆ octahedron, angles 81 to 98°]", "P1 and P2": "4 O at 1.52 to 1.55 Å", "O1, O3, O4, O6 and O8": "1 P at 1.52 to 1.54 Å and 1 Sn at 2.01 to 2.10 Å (P–O–Sn 131 to 145°)", "O2 and O7": "1 P at 1.55 Å and 2 Sn (1 at 2.05 and 1 at 2.81 to 2.82 Å)", "O5": "1 P at 1.55 Å and 2 Sn at 2.28 and 2.45 Å"}, "shortest_distances_of_other_pairs_Å": {"Sn–Sn": 3.66}, "lowest_mixture_of_other_formulas": [{"formula": "Sn5(PO4)6", "space_group": "R-3", "share_of_atoms": 0.729, "formation_energy_eV_per_atom": -2.174, "structure_is_by_analogy": true}, {"formula": "Sn3(PO4)2", "space_group": "P2_1/c", "share_of_atoms": 0.271, "formation_energy_eV_per_atom": -1.993, "structure_is_from": "the Materials Project"}], "energy_above_that_mixture_meV_per_atom": -9}, "structure": {"cell": {"a": 4.882, "b": 15.014, "c": 9.921, "beta": 117.6}, "sites": [["Sn", "4e", 0.0931, 0.099, 0.4213], ["Sn", "4e", 0.1766, 0.1415, 0.9481], ["P", "4e", 0.1795, 0.7395, 0.8922], ["P", "4e", 0.4607, 0.524, 0.7048], ["O", "4e", 0.0254, 0.6786, 0.4212], ["O", "4e", 0.068, 0.7327, 0.719], ["O", "4e", 0.1168, 0.6539, 0.955], ["O", "4e", 0.1252, 0.5423, 0.6727], ["O", "4e", 0.3258, 0.0055, 0.624], ["O", "4e", 0.4226, 0.1071, 0.84], ["O", "4e", 0.4663, 0.2517, 0.5355], ["O", "4e", 0.4719, 0.0613, 0.1219]], "relaxed_in": "r²SCAN", "before_relaxation": {"source": "a guess, made by putting other elements into another crystal's structure, and relaxing or resizing it with learned potentials", "space_group": "P2_1/c", "cell": {"a": 4.88, "b": 14.916, "c": 9.922, "beta": 117.04}, "sites": [["Sn", "4e", 0.1073, 0.099, 0.4239], ["Sn", "4e", 0.1799, 0.142, 0.9497], ["P", "4e", 0.1771, 0.7382, 0.8901], ["P", "4e", 0.4569, 0.5241, 0.7042], ["O", "4e", 0.0255, 0.679, 0.4205], ["O", "4e", 0.0668, 0.7335, 0.7173], ["O", "4e", 0.1095, 0.6522, 0.9516], ["O", "4e", 0.1195, 0.5417, 0.6696], ["O", "4e", 0.3368, 0.0063, 0.6249], ["O", "4e", 0.4263, 0.108, 0.8408], ["O", "4e", 0.4682, 0.2489, 0.5368], ["O", "4e", 0.4735, 0.0617, 0.1226]]}}, "notes_on_the_results": {"notes": ["Through its 5 O, Sn1 shares edges with 2 Sn, and corners with 5 P. Through its 6 O, Sn2 shares an edge with 1 Sn, and corners with 6 P. Through its 4 O, P1 shares corners with 6 Sn. Through its 4 O, P2 shares corners with 5 Sn.", "Learned potentials relaxed some other structures of this formula and put them higher, and DFT didn't calculate them, so one may still be lower. Of those with another symmetry than this one, the nearest are in space groups C2/m, Pna2_1 and Cc, and are estimated to lie about 45, 90 and 160 meV per atom higher.", "The relaxed crystal is itself among the listed phases, one built by analogy with a form of PbSnP₂O₈.", "No moments survive from a start with parallel spins.", "The band gap is indirect, from the zone-boundary point k = (0.5, 0, 0) to a point near k = (0.05, 0, 0.4). The least direct gap lies at a point near k = (0.05, 0, 0.4). Here k is in the reciprocal axes of the conventional cell."]}, "run_times": {"relaxation_and_ground_state": ["The learned potential PET-MAD, first guess at the structure, which DFT may not use (48 atoms): 17 s on 4 vCPUs (AMD EPYC).", "r²SCAN single point, 2 runs (48 atoms): 18 s (16 k-points, spin-polarised) and 25 s (64 k-points) on 16 vCPUs (AMD EPYC).", "r²SCAN single point (48 atoms, 12 k-points): 21 s on 4 vCPUs (AMD EPYC).", "r²SCAN relaxation (48 atoms, 16 k-points, 7 steps): 23 s on 16 vCPUs (AMD EPYC).", "r²SCAN single point with band energies, 3 runs (48 atoms, 16 k-points): from 22 s (bands at 49 k-points) to 42 s (bands at 45 k-points) on 16 vCPUs (AMD EPYC), summing to 96 s.", "r²SCAN+SOC single point with band energies (48 atoms, 12 k-points, bands at 14 k-points): 42 s on 16 vCPUs (AMD EPYC).", "Together these used 57 vCPU-minutes."]}}